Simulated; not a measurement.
{"property": "core-level binding energies and their shifts (XPS)", "surface": "bare InP(110)", "species": "Hacac (acetylacetone (enol)), adsorbed whole. 1 of its O is bonded to 1 In of the surface.", "structure_from": "r²SCAN+rVV10 in our DFT code relaxed it, after a search with a learned potential. It's the lowest structure found in which the adsorbate stays whole, and its reactions, which may lead lower, weren't searched for. In that functional it lies at -1.13 eV from the clean slab and the free adsorbate.", "series": ["Core levels after adsorption of Hacac on the bare (110) faces of zinc-blende semiconductors, changing the compound"], "slab": "The slab was cut from the bulk crystal, with 5 atomic layers and a bare, relaxed back. The lowest 2 are held. Here its cell has 30 In, 30 P, 5 C, 2 O and 8 H in all, on 1.47 nm², which makes 0.68 of the added species per nm².", "definition": "A binding energy is the energy that takes one electron out of that atom's core shell, with the other electrons relaxed and the nuclei held, as in the main line of an X-ray photoelectron spectrum (XPS). It counts from the clean face's vacuum level, with the substrate's own lines held where they are on the clean face, as spectra are aligned in practice. A measured spectrum counts from the sample's Fermi level, and so lies several eV lower, so it's the distances between the lines here, the substrate's included, that compare with one. A shift is this line less the other, so that a positive one is a higher binding energy. Its initial-state part is the change in the depth of the shell's Kohn–Sham level without a hole, and its final-state part is the rest, which is negative where the hole is better screened. Satellites, multiplets and vibrations are left out.", "method": "Plane-wave PAW DFT in VASP 6.6.1, in r²SCAN, HSE06 and PBEsol, all on that one structure, with a cutoff of 450 eV, real-space projectors, Gaussian smearing of 0.05 eV, a shifted 2×2 mesh, and the Coulomb kernel cut off across the vacuum. The PAW files are In_d, P_GW, C, O and H. Each energy is the difference of two self-consistent total energies, with and without the hole (ΔSCF). The hole is spherical and has no spin, and the rest of the core is frozen. The runs have no spin. The electron leaves the slab. Our own classical correction turns the thin slab, with a hole in every cell, into a thick solid with one hole. It treats the hole as a charge in a layered dielectric (after Komsa and Pasquarello, Phys. Rev. Lett. 110, 095505, 2013), whose permittivity is the slab's own answer to a field in r²SCAN. With a hole the bands' fillings are held, with few or no empty bands, so VASP's warnings of too few bands and of their order are expected. The energy is minimised until a step gains under 3 meV, or for at most 16 steps (twice, if those still gain over 30), in PBEsol from the ground state's orbitals, and then in each other functional from the last one's. That aims at the state which grows out of the ground state, though where the hole pulls an empty level down, electrons can drift into it. HSE06 took one point of that mesh, plus r²SCAN's change from there to the whole mesh. Charges are Bader's, from critic2, and count the hole's own. They're only a rough guide to a shift, since a hole makes its atom's basin swell, and the border between two atoms of one element moves easily. So a species' gain of Bader electrons overstates what the hole draws from the slab, most of all where its atom is bonded to the surface. A bond here is a distance within about 0.4 Å of the sum of two covalent radii.", "scale": "The calculation gives only differences, so each functional is made to match one measured line of each element, which no shift depends on: O 1s at 539.9 eV in H2O gas (as given by Ozaki et al., 2016); C 1s at 290.84 eV in CH4 gas (as given by Wang and Chong, 2025); In 3d5/2 at 443.9 eV from the Fermi level in indium (as given by the X-Ray Data Booklet), with HSE06 made to match r²SCAN on InMe3 gas instead; P 2p3/2 at 137.04 eV in PH3 gas (our estimate from the 136.87 eV of Perry et al., 1974, on a later calibration). ", "known_errors": "Our lab check was on bare and ended faces of Si, Ge, diamond and SiC, small organic molecules on Si and Ge, and bare III–V faces. r²SCAN missed 31 measured shifts between two lines of one element in one sample by 0.12 eV on average, or 25% of their mean size (HSE06 by 0.12 eV and PBEsol by 0.14 eV), and by 0.6 at most, and had the right sign in 24 of the 25 of 0.2 eV or more. It missed 6 distances between lines of unlike elements by 0.17 eV on average, or 0.06% (HSE06 by 0.16 eV and PBEsol by 0.24 eV), and by 0.3 at most. In a change of those from one species or surface to another it missed by 0.23 eV, or 25% of the changes' mean size. That met our own marks. It had no case like this one, with such a species on this sort of substrate, so these values' errors may be larger. The scale of In is set in a metallic crystal, and carries over to other materials less well. On such scales r²SCAN's binding energies of gases were off from measurements by -0.1 to +0.1 eV for Sn, -1.2 to -0.3 eV for Ti, -1.1 to -0.3 eV for Cr, +0.3 to +0.4 eV for Fe and +0.2 to +0.9 eV for Co (at most 0.3%), and no other element was tested. A distance between such a line and another element's has that error too, and shifts between like compounds should be surer. On the molecules by which we chose the PAW files, r²SCAN's shifts differed on average from those of all-electron PySCF, whose whole core relaxes, by 0.03 eV for O (2%; 8 molecules; 0.05 eV in the final-state part alone), 0.05 eV for C (1%; 10 molecules; 0.03 eV in the final-state part alone), 0.04 eV for In (2%; 3 molecules; 0.08 eV in the final-state part alone) and 0.25 eV for P (7%; 6 molecules; 0.10 eV in the final-state part alone). In tests on a few insulators and semiconductors, a line moved by 0.03 eV on average and 0.16 at most with the holes twice as far apart, at the same coverage (21 holes, in PBEsol); by 0.03 eV on average and 0.10 at most with a thicker slab (9 holes, in PBEsol); by 0.01 eV on average and 0.08 at most with a finer k-mesh (15 holes, in PBEsol); by 0.03 eV on average and 0.13 at most with a cutoff of 600 eV and exact projectors (9 holes, in r²SCAN). Between our thin slabs of one compound, the distance of the substrate's own lines from each other varies by up to about 0.4 eV (0.7 in SrTiO₃). No shift of a surface species from a free molecule was checked against measurements, and such a one also has the error of the face's vacuum level. The lines are for this coverage, and include the field of the species in the other cells. In three PBEsol tests outside metals, a quarter of the coverage moved a line by 0.14 to 0.37 eV, or 14 to 27% of the species' change to the vacuum level. A line also depends on its structure: bonds 0.02 Å shorter moved one molecule's Hf 4f by 0.22 eV.", "substrate": {"about": "Its own lines are of a hole on one atom near the clean slab's middle, which is only 4 Å under its outermost atoms, moved by their initial-state shifts to the mean of that element's atoms there.", "binding_energy_eV": {"In 3d5/2": {"r²SCAN": 449.21, "HSE06": 449.18, "PBEsol": 449.12}, "P 2p3/2": {"r²SCAN": 133.32, "HSE06": 133.34, "PBEsol": 133.51}}, "electronic_permittivity_in_the_slab's_middle_in_r²SCAN": 10.0, "change_of_the_vacuum_level_from_the_clean_face's_in_r²SCAN_eV": -0.99}, "lines": [{"line": "O 1s", "atom": "O1", "which_is": "O in Hacac, bonded to C, and to In of the surface", "atoms_like_it_with_itself": 1, "bond_lengths_ang": {"C": [1.27], "surface In": [2.31]}, "hydrogen_bonds": ["accepted from O, 1.52 Å from the H"], "height_over_the_clean_face's_outermost_heavy_atom_ang": 1.2, "doubt": "Its energy was slow to settle, probably as electrons drifted into a level that the hole pulls down. So every functional's value may include some or all of that transfer, and a measured line may be split, or lie higher. ", "binding_energy_eV": {"r²SCAN": 537.23, "HSE06": 537.21, "PBEsol": 537.24}, "shifts": [{"from": "free Hacac's O bonded to C", "eV": {"r²SCAN": 0.02, "HSE06": 0.02, "PBEsol": -0.09}, "initial-state_part_in_r²SCAN_eV": 1.89, "final-state_part_in_r²SCAN_eV": -1.87}], "in_r²SCAN": {"bader_charge_without_and_with_the_hole_e": [-1.24, -0.76], "species'_gain_of_bader_electrons_with_the_hole": 0.26, "correction_for_the_hole's_images_already_included_eV": 2.34}}, {"line": "C 1s", "atom": "C2", "which_is": "C in Hacac, bonded to O and 2 C", "atoms_like_it_with_itself": 2, "bond_lengths_ang": {"O": [1.27], "C": [1.41, 1.48]}, "height_over_the_clean_face's_outermost_heavy_atom_ang": 2.3, "doubt": "Its energy was slow to settle, probably as electrons drifted into a level that the hole pulls down. So every functional's value may include some or all of that transfer, and a measured line may be split, or lie higher. ", "binding_energy_eV": {"r²SCAN": 291.89, "HSE06": 292.23, "PBEsol": 291.72}, "shifts": [{"from": "free Hacac's C bonded to O and 2 C (the mean of 2 such atoms, at 292.87 eV in r²SCAN)", "eV": {"r²SCAN": -0.98, "HSE06": -0.82, "PBEsol": -1.13}, "initial-state_part_in_r²SCAN_eV": 1.49, "final-state_part_in_r²SCAN_eV": -2.47}], "in_r²SCAN": {"bader_charge_without_and_with_the_hole_e": [0.77, -0.39], "species'_gain_of_bader_electrons_with_the_hole": 0.59, "correction_for_the_hole's_images_already_included_eV": 2.2}}, {"line": "O 1s", "atom": "O3", "which_is": "O in Hacac, bonded to H and C", "atoms_like_it_with_itself": 1, "bond_lengths_ang": {"H": [1.02], "C": [1.32]}, "hydrogen_bonds": ["donated to O, 1.52 Å from the H"], "height_over_the_clean_face's_outermost_heavy_atom_ang": 1.5, "doubt": "Its energy was slow to settle, probably as electrons drifted into a level that the hole pulls down. So every functional's value may include some or all of that transfer, and a measured line may be split, or lie higher. ", "binding_energy_eV": {"r²SCAN": 538.53, "HSE06": 538.53, "PBEsol": 538.44}, "shifts": [{"from": "free Hacac's O bonded to H and C", "eV": {"r²SCAN": -0.16, "HSE06": -0.13, "PBEsol": -0.28}, "initial-state_part_in_r²SCAN_eV": 1.64, "final-state_part_in_r²SCAN_eV": -1.8}], "in_r²SCAN": {"bader_charge_without_and_with_the_hole_e": [-1.24, -0.77], "species'_gain_of_bader_electrons_with_the_hole": 0.24, "correction_for_the_hole's_images_already_included_eV": 2.36}}, {"line": "C 1s", "atom": "C4", "which_is": "C in Hacac, bonded to 3 H and C", "atoms_like_it_with_itself": 2, "bond_lengths_ang": {"H": [1.09, 1.09, 1.1], "C": [1.48]}, "height_over_the_clean_face's_outermost_heavy_atom_ang": 2.8, "binding_energy_eV": {"r²SCAN": 290.45, "HSE06": 290.49, "PBEsol": 290.36}, "shifts": [{"from": "free Hacac's C bonded to 3 H and C (the one at 290.88 eV in r²SCAN, 1.50 Å from its heavy neighbour)", "eV": {"r²SCAN": -0.43, "HSE06": -0.45, "PBEsol": -0.53}, "initial-state_part_in_r²SCAN_eV": 1.05, "final-state_part_in_r²SCAN_eV": -1.48}], "in_r²SCAN": {"bader_charge_without_and_with_the_hole_e": [-0.06, -1.15], "species'_gain_of_bader_electrons_with_the_hole": 0.16, "range_of_the_like_atoms'_initial-state_shifts_from_this_one_eV": [0.0, 0.19], "correction_for_the_hole's_images_already_included_eV": 2.53}}, {"line": "C 1s", "atom": "C5", "which_is": "C in Hacac, bonded to H and 2 C", "atoms_like_it_with_itself": 1, "bond_lengths_ang": {"H": [1.08], "C": [1.38, 1.41]}, "height_over_the_clean_face's_outermost_heavy_atom_ang": 3.0, "doubt": "Its energy was slow to settle, probably as electrons drifted into a level that the hole pulls down. So every functional's value may include some or all of that transfer, and a measured line may be split, or lie higher. ", "binding_energy_eV": {"r²SCAN": 289.92, "HSE06": 289.99, "PBEsol": 289.92}, "shifts": [{"from": "free Hacac's C bonded to H and 2 C", "eV": {"r²SCAN": -0.22, "HSE06": -0.17, "PBEsol": -0.32}, "initial-state_part_in_r²SCAN_eV": 1.36, "final-state_part_in_r²SCAN_eV": -1.58}], "in_r²SCAN": {"bader_charge_without_and_with_the_hole_e": [0.08, -1.27], "species'_gain_of_bader_electrons_with_the_hole": 0.26, "correction_for_the_hole's_images_already_included_eV": 2.48}}, {"line": "In 3d5/2", "atom": "In6", "which_is": "surface In bonded to 3 P, and to O of the species", "atoms_like_it_with_itself": 1, "bond_lengths_ang": {"P": [2.53, 2.53, 2.54], "species O": [2.31]}, "height_over_the_clean_face's_outermost_heavy_atom_ang": -0.5, "binding_energy_eV": {"r²SCAN": 449.38, "HSE06": 449.35, "PBEsol": 449.27}, "shifts": [{"from": "the substrate's own line", "eV": {"r²SCAN": 0.16, "HSE06": 0.17, "PBEsol": 0.15}, "initial-state_part_in_r²SCAN_eV": -0.1, "final-state_part_in_r²SCAN_eV": 0.26}], "in_r²SCAN": {"bader_charge_without_and_with_the_hole_e": [1.01, 1.18], "correction_for_the_hole's_images_already_included_eV": 2.05}}], "agreement_of_the_functionals": {"shifts_whose_sign_they_agree_on": 5, "shifts_whose_sign_they_disagree_on": 0, "other_shifts_within_0.1_eV_of_zero_in_one_or_more": 1, "their_mean_span": "0.14 eV, or 43% of the shifts' mean size"}, "clean_face's_top_atoms'_binding_energies_in_r²SCAN_eV": ["In bonded to 3 P, 0.7 Å deep: 449.51"], "structure": {"about": "In Å, with z along the outward normal. The atoms with lines are numbered, and the rest of the species and the slab's nearest atoms follow.", "cell_ang": [[12.486, 0.0, 0.0], [0.0, 11.772, 0.0], [0.0, 0.0, 23.0]], "atoms": ["O1 0.00 0.00 0.00", "C2 0.18 -0.65 1.08", "O3 -2.45 -0.24 0.23", "C4 1.57 -0.86 1.56", "C5 -0.94 -1.16 1.78", "In6 0.68 1.36 -1.73", "C -2.23 -0.97 1.31", "C -3.44 -1.53 1.93", "H 2.13 0.07 1.49", "H 2.05 -1.57 0.88", "H 1.60 -1.26 2.57", "H -0.79 -1.74 2.67", "H -3.94 -2.18 1.20", "H -3.21 -2.09 2.83", "H -4.15 -0.72 2.16", "H -1.52 0.01 -0.10", "P 2.78 2.66 -1.20", "P -1.39 2.74 -1.28", "P 0.69 -0.45 -3.52", "P 2.78 -3.26 -1.25", "In -3.46 1.43 -1.84", "P -5.54 -3.24 -1.24", "P -1.38 -3.27 -1.26"]}, "run_times": ["the ground state of a slab in VASP, in PBEsol and then r²SCAN, with its answer to a field (75 atoms): 1,475 s on 16 vCPUs (Intel Xeon).", "the ground state of a slab in VASP, in PBEsol and then r²SCAN and then HSE06 (75 atoms): 2,268 s on 16 vCPUs (AMD EPYC).", "a core hole of a slab in VASP, in PBEsol and then r²SCAN, 6 runs (75 atoms): 472 to 778 s each on 16 vCPUs (AMD EPYC, Intel Xeon).", "a core hole of a slab in VASP, in PBEsol and then r²SCAN and then HSE06, 6 runs (75 atoms): 867 to 1,317 s each on 16 vCPUs (AMD EPYC, Intel Xeon)."]}